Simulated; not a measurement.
{"formula": "Sc3Pd2PtIn3", "space_group": "P-62m", "property": "optical response and colour of a metal", "method": {"name": "r²SCAN", "program": "dft", "known_error": "In our tests on 21 metals, its reflectance near 633 nm missed the measured one by 4 percentage points in the median, but by 19 to 28 in copper, TiN and AuAl₂, and in an earlier test by 38 in VN."}, "notes": ["The spectrum is that of independent particles, without local fields or spin–orbit coupling. The free electrons' damping isn't calculated, but taken as 0.1 eV. The transitions between bands are smeared by 0.1 eV, and their lifetimes, which would smooth peaks and dips, are left out.", "A reflectance is a flat surface's at normal incidence, and the colour is that of its mirror reflection in daylight. They and ε are means over polarisations. The film is free-standing and has that mean ε, and the sunlight is AM1.5G. The sphere is far smaller than the wavelength, and a value for a range is a mean over photon energy.", "The lowest plasmon is taken as the first energy at which ε₁ rises through zero with an ε₂ under 2, or under 5 if that zero is sharp. The strongest peak of energy loss can lie far higher. Over 8 eV ε₁ often grazes zero, so the plasmon can be many eV wide, and another zero could have counted. Its energy hasn't been tested against measurement."], "structure": {"cell": {"a": 7.592, "c": 3.512}, "sites": [["Sc", "3f", 0.3939, 0, 0], ["Pd", "2d", "1/3", "2/3", 0.5], ["Pt", "1a", 0, 0, 0], ["In", "3g", 0.7242, 0, 0.5]], "relaxed_in": "r²SCAN", "starting_structure": "a calculated one from the Open Quantum Materials Database"}, "values": {"unscreened_plasma_energy_of_free_electrons_eV": 3.52, "least_unscreened_plasma_energy_over_polarisations_eV": 2.89, "polarisation_of_plasmon_and_onset": "along c", "lowest_plasmon_eV": 11.62, "interband_onset_eV": null, "reflectance_percent": {"450 nm": 46, "550 nm": 55, "633 nm": 61, "650 nm": 60}, "permittivity_at_633_nm": {"ε1": -4.6, "ε2": 25}, "interband_ε2": {"0.5 eV": 27, "0.75 eV": 25, "1 eV": 32, "1.25 eV": 26, "1.5 eV": 25, "2 eV": 24, "3 eV": 13, "5 eV": 8.8}, "plasmonic_quality_−ε1/ε2_at_633_nm": 0.18, "colour_CIELAB": {"L*": 79, "a*": 4, "b*": 10, "C*": 10}, "sunlight_absorbed_by_an_opaque_piece_percent": 44, "daylight_through_a_10_nm_film_percent": 27, "width_of_hyperbolic_range_eV": 0.0, "absorption_of_a_small_sphere_in_water_um2_per_um3": {"400 to 700 nm": 17, "700 to 1350 nm": 4.8}, "mean_interband_ε2_from_800_to_2500_nm": 27}, "ground_state": {"method": "r²SCAN", "program": "dft", "energy_above_hull_meV_per_atom": 42, "magnetic_order": "none"}, "notes_on_the_results": {"notes": ["The free electrons' plasma energy is 3.52 eV (2.9 across c and 4.5 along c). The plasmon is given for light polarised along c, where the crystal conducts best. That polarisation's ε₁ first rises through zero at 0.88 eV, but with an ε₂ of 23 that is too damped to count as a plasmon. The lowest zero that is sharp, or has little loss, is the plasmon at 11.62 eV.", "Up to 8 eV, the mean ε₂ of the transitions between bands has a local peak of 34 at 1.1 eV. For light polarised along c, the ε₂ of the transitions between bands is already over 1 at 0.3 eV, the lowest energy that is looked at, so no onset is given. A clear window, in which it stays under 1 just above the plasmon, is looked for only where the plasmon lies under 5 eV.", "At 633 nm, depending on the polarisation, it reflects 60% across c and 63% along c, a contrast of 4 points by the unrounded values.", "The absorption of a small sphere of it in water has no strong, clear peak between 0.5 and 5 eV, but rises to 61 μm² per μm³ by 5 eV. The sphere's plasmon needs ε₁ near −3.5 and a small ε₂.", "From 3.25 eV to 4.62 eV, ε₁ is negative for one polarisation and positive for another, and that is the widest of several such stretches. But to count as hyperbolic it has to be larger in size than ε₂ in both, and no such range is 0.05 eV wide. Within that stretch it comes nearest at 4.44 eV, where ε is 1.3 + 9.9i across c and −2.3 + 11i along c."]}, "run_times": {"this_property": ["r²SCAN single point with independent-particle optics (9 atoms, 432 k-points, 147 bands, k·p interpolation between the k-points): 1.9 min on 4 vCPUs (AMD EPYC)."]}}